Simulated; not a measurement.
{"material": "amorphous Zr₆₇Y₃₃ oxide", "family": "amorphous high-κ oxides", "design": {"base": "Zr", "second": "Y", "second_percent": 33, "third": null, "third_percent": 0, "fourth": null, "fourth_percent": 0, "nitrogen": 0}, "nominal_atomic_percent": {"O": 64.73, "Y": 11.64, "Zr": 23.63}, "method": "One cell of this glass, which learned potentials quenched from the melt and DFT then relaxed. One cell's values scatter about the glass's. Springs kept the hot anions from pairing. So fast a quench leaves more disorder than a real glass has, and the composition may really crystallise or unmix. VASP then calculated the cells in r²SCAN+rVV10 at one k-point, without spin. A cell counts as relaxed if no force is over 0.15 eV/Å. A learned potential proposes how the ions follow a strain or a field, and directions in which it slides are pinned. That can leave one cell's modulus a fifth too high. The moduli are Voigt's averages, an upper bound. Neighbours are counted within 1.32 times the cation's usual distance to its three nearest anions, and their means are over the cations. The mean bond length averages each kind of bond's median. The formation energy is from the elements' crystals and molecules, whose runs had their own cutoff and k-meshes, with no correction. The electrons' responses are plain r²SCAN's. The spectrum is of independent electrons on a finer mesh, with the empty bands raised by HSE06's shift. Tauc's line is fitted where α is 30,000 to 200,000 per cm, and no gap is given where it ends well below the cells' lowest transitions. The index is at 633 nm, from ε∞ in a finite field, with that spectrum's dispersion.", "check_against_measurements": {"summary": "Against measurements on dense films and bulk glasses of oxides and oxynitrides, this method's mean error, and its root-mean-square error in a change, were: density 1% low and 5% (45 cases); Young's modulus 18% low and 21% (29 cases); index 1% high and 3% (34 cases); dielectric constant κ 3% low and 37% (76 cases); Tauc gap 13% low and 23% (31 cases, and 1 with no value). Over amorphous materials of all sorts, they were 1% high and 2% for 50 bond lengths, and 1% high and 13% for 53 coordination numbers. No formation energy or thermal conductivity was compared.", "properties": {"density": {"bar": "met", "least_change_taken_as_resolved": "12%"}, "Young's modulus": {"bar": "missed, with an error in a change of 21% (23% among films), against a bar of 11% and 64% for predicting no change", "least_change_taken_as_resolved": "26%"}, "refractive index": {"bar": "missed, with an error in a change of 4.1% among films, against a bar of 3.5% and 19% for predicting no change", "least_change_taken_as_resolved": "7%"}, "dielectric constant κ": {"bar": "missed, with an error in a change of 37% (45% among films), against a bar of 15% and 90% for predicting no change", "least_change_taken_as_resolved": "57%"}, "Tauc gap": {"bar": "missed, with an error in a change of 23%, against a bar of 9% and 39% for predicting no change", "least_change_taken_as_resolved": "26%"}, "mean bond length": {"bar": "missed, with an error in a change of 2.7% among films, against a bar of 2% and 22% for predicting no change", "least_change_taken_as_resolved": "4%"}, "mean coordination number": {"bar": "missed, with an error in a change of 13% (15% among films), against a bar of 10% and 69% for predicting no change", "least_change_taken_as_resolved": "17%"}}}, "known_limit": "In the comparison with measurements, five of nine films with much La or Zr had a calculated κ of 1.6 to 1.8 times the measured one, though two of LaLuO₃ had a third too little. So a rise in κ that comes from adding either may not be real.", "atoms_in_the_cell": {"O": 66, "Y": 12, "Zr": 24}, "density_g_per_cm3": 5.378, "youngs_modulus_gpa": 121.681, "mean_coordination": 6.306, "mean_bond_length_angstrom": 2.188, "formation_energy_ev_per_atom": -3.711, "static_dielectric_constant": 23.937, "refractive_index": 2.122, "tauc_gap_ev": 5.03, "bulk_modulus_gpa": 99.379, "shear_modulus_gpa": 46.947, "electronic_dielectric_constant": 4.353, "hse06_gap_between_levels_at_gamma_ev": 5.031, "failures": [], "structure_from_the_learned_potential": {"cubic_cell_side_angstrom": 10.991, "positions_angstrom": {"O": [[0.9, 10.363, 8.45], [4.38, 10.799, 7.313], [3.248, 3.605, 3.83], [5.064, 8.337, 5.887], [8.243, 2.223, 2.883], [2.432, 4.201, 9.785], [5.442, 5.975, 7.616], [9.841, 10.583, 3.225], [7.67, 7.122, 0.177], [1.372, 5.732, 4.48], [10.145, 8.459, 4.673], [8.995, 10.827, 7.444], [0.347, 5.015, 8.825], [1.747, 0.386, 3.1], [10.363, 6.792, 0.131], [8.702, 3.762, 8.459], [0.513, 10.528, 5.804], [4.666, 1.23, 10.084], [7.424, 1.472, 8.935], [4.427, 10.555, 4.437], [10.413, 1.862, 9.006], [5.613, 1.603, 2.723], [7.413, 4.201, 10.745], [9.133, 8.839, 9.052], [10.444, 1.455, 1.092], [2.715, 2.117, 8.052], [3.304, 1.504, 1.572], [6.423, 9.243, 7.913], [8.696, 7.197, 2.873], [2.32, 1.776, 5.317], [6.771, 6.062, 5.317], [9.993, 3.951, 0.03], [6.111, 4.055, 3.674], [2.995, 7.6, 7.906], [8.055, 6.276, 7.933], [6.088, 9.671, 10.561], [4.939, 2.23, 5.318], [9.689, 5.337, 4.878], [10.49, 5.256, 2.268], [6.425, 3.567, 7.038], [4.131, 6.398, 4.175], [7.188, 10.899, 4.191], [4.075, 8.878, 1.921], [9.14, 0.023, 10.577], [0.324, 7.119, 6.777], [0.993, 8.209, 2.667], [6.816, 0.986, 6.472], [2.356, 8.594, 4.932], [5.544, 6.163, 1.79], [4.703, 3.78, 1.03], [0.458, 9.594, 0.349], [8.009, 4.697, 2.332], [7.721, 8.832, 5.724], [4.971, 3.833, 9.258], [7.364, 1.71, 0.619], [7.946, 9.678, 1.679], [4.857, 7.237, 10.093], [2.879, 4.94, 6.559], [1.976, 3.823, 1.357], [0.363, 2.947, 3.595], [6.32, 8.218, 3.354], [3.177, 9.796, 10.657], [8.562, 2.875, 5.235], [2.483, 6.646, 0.668], [0.22, 3.377, 6.682], [1.58, 1.755, 10.587]], "Y": [[8.826, 1.951, 7.149], [4.347, 9.153, 8.914], [3.695, 5.748, 8.893], [2.268, 0.287, 6.89], [9.38, 8.663, 0.183], [3.539, 5.2, 2.313], [9.958, 5.352, 7.212], [0.869, 5.233, 0.052], [4.861, 0.02, 0.858], [10.345, 9.185, 7.11], [5.192, 1.885, 7.929], [4.991, 4.588, 5.568]], "Zr": [[0.305, 0.224, 10.12], [0.651, 9.894, 3.957], [3.727, 1.467, 3.801], [6.842, 1.93, 4.538], [7.8, 10.37, 8.97], [10.738, 6.705, 3.663], [3.548, 2.754, 10.708], [5.885, 7.843, 0.638], [1.663, 3.686, 5.151], [6.756, 7.377, 6.84], [6.812, 4.666, 8.627], [5.983, 10.222, 5.894], [6.863, 6.193, 3.359], [9.509, 3.753, 3.622], [8.751, 2.529, 10.227], [2.184, 8.582, 0.946], [8.73, 0.552, 1.744], [8.309, 9.13, 3.753], [1.245, 2.019, 1.848], [1.039, 3.131, 8.582], [4.256, 8.42, 4.002], [6.508, 3.285, 1.688], [2.189, 6.951, 6.148], [8.9, 5.53, 0.71]]}}, "structure_relaxed_by_dft": {"cubic_cell_side_angstrom": 11.001, "positions_angstrom": {"O": [[0.921, 10.362, 8.461], [4.398, 10.812, 7.334], [3.266, 3.609, 3.848], [5.076, 8.366, 5.895], [8.251, 2.246, 2.886], [2.431, 4.2, 9.803], [5.45, 5.977, 7.614], [9.858, 10.588, 3.2], [7.652, 7.12, 0.216], [1.366, 5.704, 4.449], [10.158, 8.485, 4.681], [8.998, 10.808, 7.451], [0.367, 5.022, 8.821], [1.748, 0.388, 3.093], [10.357, 6.791, 0.108], [8.712, 3.755, 8.461], [0.487, 10.565, 5.82], [4.676, 1.242, 10.103], [7.447, 1.458, 8.947], [4.455, 10.582, 4.448], [10.415, 1.842, 9.016], [5.628, 1.617, 2.737], [7.414, 4.2, 10.746], [9.153, 8.836, 9.084], [10.437, 1.478, 1.072], [2.705, 2.118, 8.037], [3.324, 1.508, 1.581], [6.435, 9.234, 7.926], [8.73, 7.23, 2.869], [2.321, 1.759, 5.308], [6.744, 6.083, 5.31], [10.01, 3.954, 0.005], [6.124, 4.08, 3.68], [3.001, 7.604, 7.858], [8.079, 6.272, 7.917], [6.098, 9.651, 10.564], [4.942, 2.244, 5.334], [9.681, 5.348, 4.868], [10.493, 5.27, 2.257], [6.428, 3.575, 7.036], [4.012, 6.446, 4.263], [7.223, 10.93, 4.21], [4.094, 8.898, 1.926], [9.137, 11.0, 10.612], [0.349, 7.104, 6.716], [0.998, 8.221, 2.681], [6.83, 1.002, 6.486], [2.354, 8.674, 4.946], [5.51, 6.204, 1.868], [4.707, 3.809, 1.048], [0.457, 9.597, 0.352], [8.018, 4.71, 2.32], [7.736, 8.84, 5.738], [4.967, 3.831, 9.259], [7.349, 1.708, 0.623], [7.925, 9.706, 1.703], [4.84, 7.211, 10.08], [2.874, 4.925, 6.567], [1.986, 3.814, 1.359], [0.367, 2.943, 3.593], [6.334, 8.234, 3.394], [3.192, 9.786, 10.659], [8.581, 2.885, 5.243], [2.48, 6.654, 0.7], [0.217, 3.357, 6.694], [1.589, 1.736, 10.601]], "Y": [[8.875, 1.931, 7.147], [4.339, 9.141, 8.902], [3.669, 5.731, 8.84], [2.279, 0.265, 6.88], [9.375, 8.665, 0.224], [3.506, 5.22, 2.354], [9.983, 5.347, 7.205], [0.868, 5.242, 0.058], [4.897, 0.029, 0.849], [10.37, 9.172, 7.128], [5.194, 1.89, 7.934], [4.993, 4.591, 5.571]], "Zr": [[0.304, 0.212, 10.125], [0.65, 9.91, 3.975], [3.738, 1.467, 3.796], [6.852, 1.952, 4.563], [7.813, 10.363, 8.993], [10.742, 6.721, 3.669], [3.563, 2.775, 10.738], [5.846, 7.83, 0.624], [1.666, 3.667, 5.164], [6.763, 7.385, 6.852], [6.822, 4.667, 8.628], [6.019, 10.237, 5.908], [6.909, 6.21, 3.363], [9.525, 3.759, 3.613], [8.754, 2.523, 10.233], [2.186, 8.599, 0.96], [8.727, 0.564, 1.75], [8.32, 9.155, 3.764], [1.243, 2.011, 1.84], [1.045, 3.122, 8.607], [4.273, 8.458, 4.009], [6.511, 3.295, 1.698], [2.23, 6.952, 6.077], [8.902, 5.526, 0.686]]}}, "run_times": ["melt and quench on the learned potential PET-MAD-S 1.6 (with VASP's single points, to correct its pressure), 6 runs (102 atoms): 3,459 to 13,391 s each on 4 vCPUs (AMD EPYC, Intel Xeon).", "r²SCAN+rVV10 relaxation in VASP, 6 runs (102 atoms): 459 to 860 s each on 16 vCPUs (AMD EPYC).", "r²SCAN response to a field in VASP, 4 runs (102 atoms): 1,248 to 3,194 s each on 16 vCPUs (AMD EPYC, Intel Xeon).", "r²SCAN+rVV10 force constants in VASP, 4 runs (102 atoms): 544 to 1,211 s each on 16 vCPUs (AMD EPYC, Intel Xeon).", "r²SCAN+rVV10 elastic constants in VASP, 6 runs (102 atoms): 848 to 1,456 s each on 16 vCPUs (AMD EPYC, Intel Xeon).", "HSE06 levels in VASP, 4 runs (102 atoms): 233 to 412 s each on 16 vCPUs (Intel Xeon).", "r²SCAN optical spectrum in VASP, 4 runs (102 atoms): 606 to 1,803 s each on 16 vCPUs (AMD EPYC, Intel Xeon)."]}